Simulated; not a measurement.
{"material": "amorphous SiO₂/largely crystalline HfO₂ with an oxide layer of Sc", "family": "dipole layers between amorphous silica and largely crystalline hafnia", "design": {"dopant": "Sc", "codopant": null, "share": 50}, "added_cations_1e14_per_cm2": {"Sc": 7.26}, "method": "Learned potentials made this structure. NEP89 quenched the two films, and PET-MAD relaxed them, and then, with every mass set to 25 u, melted the middle of the stack at 5000 K, held it at 3200 K for 4.5 ps, cooled it to 1400 K in 9 ps and then to 100 K, and relaxed it. r²SCAN at 500 eV (PAW, Γ point, dipole correction) then relaxed it for up to 12 steps, towards 0.12 eV/Å. Atoms tagged 0 stayed where the potentials put them, and those tagged 2 moved as one body. The undoped stacks' and crystalline oxides' values were calculated beforehand in the DFT code, with the same PAW files. A threshold shift is the vacuum step of a blank, which is the same stack with a layer of HfO₂, less this stack's.", "check_against_measurements": "This method missed its check: for six elements, differences between mean shifts were 0.32 V off, where 0.25 was allowed and predicting no change gives 0.44. That supports a large change's direction, and not its size. The other quantities are unchecked. Measured with Sc alone, in other stacks: −0.05 V for a whole film of its oxide, with fixed charge taken out (Adachi et al., ECS Transactions 11(4), 157, 2007).", "limits": "There is no silicon channel, gate metal or fixed charge, and the layer was put at the interface by hand. The potentials have no explicit long-range electrostatics. PET-MAD's energies favour large dipoles more than r²SCAN's do, so it probably exaggerates differences between layers. The slab's free faces can set its gap. The melt's height is fixed by an assumed volume for each oxide, which the added thickness mostly repeats.", "note": "This is one small glass. Its step scatters from glass to glass by 0.6 to 1.2 V, depending on the layer, so only the mean of many is a prediction. A state's shares are as the DFT code divides it among the atoms, and another division would give other shares.", "zero_of_the_shifts": "The blank only adds HfO₂ to HfO₂, which should shift nothing, yet its vacuum step lies 0.26 ± 0.05 V from that of the stack with no layer, for an unknown cause. So the zero of these shifts is unsure by about that much, and those from the blank were mostly more negative than the measured ones. This layer's mean shift is negative from the blank and positive from the stack with no layer, so the calculation doesn't show which way it moves a threshold.", "threshold_shift_of_all_cells_V": {"mean": -0.062, "standard_error": 0.065, "cells": 127, "mean_from_the_stack_with_no_layer": 0.209}, "r2SCAN": {"vacuum_step_hafnia_less_silica_eV": -1.159, "slab_gap_eV": 4.439, "highest_filled_state_shares": {"O": 0.95, "Si": 0.0, "Hf": 0.04, "Sc": 0.0}, "lowest_empty_state_shares": {"O": 0.37, "Si": 0.01, "Hf": 0.29, "Sc": 0.34}, "threshold_shift_V": -0.131, "largest_force_left_eV_per_angstrom": 0.077, "dopants": {"Sc": {"effective_coordination_number": 4.66, "oxygen_bond_angstrom": 2.061, "share_of_its_oxygens_on_Si": 0.48, "share_of_its_oxygens_on_Hf": 0.55}}, "Si_O_Si_bridges": 40, "oxygens_on_one_Si": 16, "O_O_bonds": 0}, "structure_from_the_learned_potentials": {"cell_angstrom": [10.5, 10.5, 28.0], "elements": "O O O Si O Si Si Si Si O O O Si O O Si O O Si O Si O O Si O Si O Si O Si O O O O O Si O O Si O Si O O O O O O Si O O O O O O O Si O Si Si Si Si O Si O O O O O Si O O O O Hf O Hf Hf O O O O O O O O O Hf Hf O O O Hf O Hf O O O O Hf O Hf O O O Hf O Hf Hf O O O O Hf Hf Hf O Hf Hf O Hf O O O Hf Hf Hf O O O Hf O Hf O O O O O O O O Hf O O O Sc O O O O O Sc Sc O Sc O O O Sc Sc O O Sc O Sc", "tags": "10100111100101111100001100001000111111010101001000010001111010110101010022122122122221112121112222212211211121221221111211112212122111212111122211111111111111111111", "positions_angstrom": [[2.918, 5.322, 10.031], [8.64, 5.703, 7.373], [2.565, 9.93, 8.922], [5.654, 4.928, 6.563], [6.681, 10.021, 8.672], [6.005, 0.946, 8.95], [0.583, 2.594, 10.635], [3.076, 6.422, 11.228], [1.687, 4.856, 9.069], [6.353, 4.644, 8.009], [8.553, 8.902, 7.254], [0.667, 10.205, 12.73], [1.719, 0.686, 8.354], [8.116, 0.882, 12.226], [7.469, 6.192, 11.607], [8.34, 1.141, 10.673], [4.73, 0.684, 9.887], [2.831, 0.974, 11.696], [2.967, 1.622, 5.784], [2.766, 3.223, 5.473], [8.082, 9.222, 8.752], [2.188, 3.916, 7.842], [7.984, 7.83, 9.558], [4.273, 0.417, 11.42], [8.873, 7.211, 5.225], [7.969, 4.474, 8.219], [9.904, 9.843, 5.213], [2.728, 4.519, 6.427], [9.527, 2.225, 10.625], [0.227, 0.651, 5.754], [0.451, 7.987, 6.595], [4.494, 1.259, 5.291], [7.466, 3.908, 12.372], [8.9, 10.255, 9.869], [8.321, 4.54, 9.781], [2.089, 8.413, 9.116], [1.276, 1.526, 9.648], [6.635, 8.603, 11.64], [8.563, 2.838, 5.831], [5.294, 1.236, 12.386], [8.208, 5.837, 5.802], [7.113, 1.761, 9.819], [2.876, 1.287, 7.379], [4.839, 4.725, 13.908], [8.455, 3.114, 7.445], [5.592, 3.574, 5.697], [9.842, 5.112, 11.997], [9.53, 8.482, 6.041], [0.432, 0.506, 7.37], [6.58, 5.996, 5.754], [1.726, 0.815, 5.092], [0.51, 8.576, 9.371], [4.114, 5.325, 6.688], [0.811, 6.047, 8.381], [7.326, 1.817, 5.416], [7.894, 7.714, 11.181], [4.27, 9.37, 12.015], [5.027, 1.056, 13.984], [5.254, 8.132, 12.323], [1.43, 6.865, 7.129], [9.901, 2.552, 15.438], [1.761, 5.754, 5.978], [8.404, 4.814, 11.38], [0.68, 4.027, 9.959], [8.563, 4.352, 5.146], [4.631, 6.765, 11.622], [5.712, 1.647, 7.53], [2.568, 7.807, 10.548], [5.797, 2.002, 5.959], [9.24, 8.074, 11.926], [2.737, 7.598, 7.759], [9.898, 2.016, 5.45], [8.148, 2.959, 21.094], [9.622, 9.958, 22.479], [1.477, 10.068, 17.258], [9.623, 2.958, 22.479], [1.784, 8.208, 21.376], [6.618, 9.582, 17.127], [0.417, 4.706, 22.847], [2.897, 6.458, 21.091], [1.493, 4.72, 19.206], [5.618, 6.46, 20.897], [8.476, 1.21, 22.907], [3.225, 4.708, 22.905], [8.146, 6.462, 21.095], [5.573, 7.509, 13.824], [5.397, 2.897, 18.777], [1.726, 1.158, 13.37], [0.417, 8.209, 22.85], [9.595, 3.487, 14.136], [5.617, 9.959, 20.898], [5.349, 9.912, 18.743], [6.78, 4.7, 19.221], [0.216, 6.48, 18.782], [0.371, 2.958, 20.891], [5.665, 1.208, 22.854], [2.899, 2.959, 21.091], [8.477, 8.211, 22.908], [4.371, 2.957, 22.481], [6.704, 1.107, 19.064], [7.034, 1.21, 21.383], [3.224, 1.209, 22.904], [1.486, 8.265, 19.216], [1.629, 2.897, 17.386], [7.036, 4.709, 21.381], [4.282, 8.013, 18.548], [5.358, 6.344, 18.832], [0.112, 9.982, 18.758], [0.368, 9.957, 20.892], [6.749, 3.13, 17.231], [0.369, 6.459, 20.892], [8.478, 4.711, 22.907], [8.088, 8.135, 17.791], [7.032, 8.21, 21.384], [1.786, 4.707, 21.376], [4.063, 10.069, 17.076], [2.614, 4.67, 17.297], [2.766, 1.171, 17.569], [9.487, 1.33, 18.647], [4.368, 9.958, 22.482], [9.497, 8.18, 19.203], [1.682, 6.473, 17.352], [4.188, 4.676, 18.813], [8.059, 4.844, 17.449], [1.785, 1.209, 21.375], [9.622, 6.459, 22.479], [9.449, 4.701, 18.963], [5.666, 4.708, 22.851], [1.077, 2.785, 12.203], [4.369, 6.457, 22.482], [5.62, 2.958, 20.897], [5.424, 3.844, 15.679], [8.603, 1.532, 15.428], [6.728, 8.245, 19.327], [3.224, 8.208, 22.903], [9.17, 9.758, 17.254], [0.416, 1.209, 22.847], [0.784, 1.802, 15.096], [3.385, 7.897, 15.518], [1.495, 1.187, 19.254], [0.136, 3.01, 18.765], [2.896, 9.959, 21.092], [8.145, 9.96, 21.095], [5.664, 8.208, 22.856], [5.156, 8.825, 15.654], [5.662, 10.177, 14.461], [7.147, 4.869, 15.293], [6.002, 2.237, 14.565], [1.903, 4.845, 15.08], [4.148, 2.795, 16.995], [2.615, 8.352, 17.369], [3.358, 6.089, 14.538], [4.269, 5.426, 16.349], [6.522, 5.55, 13.494], [9.269, 6.543, 17.212], [6.718, 6.535, 17.359], [3.48, 1.205, 14.43], [7.994, 0.903, 17.316], [7.866, 2.288, 13.571], [4.175, 1.198, 19.034], [2.309, 5.973, 12.594], [0.0, 9.276, 11.165], [9.643, 3.433, 16.816], [0.721, 4.571, 13.305]]}, "structure_after_r2SCAN": {"cell_angstrom": [10.5, 10.5, 28.0], "elements": "O O O Si O Si Si Si Si O O O Si O O Si O O Si O Si O O Si O Si O Si O Si O O O O O Si O O Si O Si O O O O O O Si O O O O O O O Si O Si Si Si Si O Si O O O O O Si O O O O Hf O Hf Hf O O O O O O O O O Hf Hf O O O Hf O Hf O O O O Hf O Hf O O O Hf O Hf Hf O O O O Hf Hf Hf O Hf Hf O Hf O O O Hf Hf Hf O O O Hf O Hf O O O O O O O O Hf O O O Sc O O O O O Sc Sc O Sc O O O Sc Sc O O Sc O Sc", "tags": "10100111100101111100001100001000111111010101001000010001111010110101010022122122122221112121112222212211211121221221111211112212122111212111122211111111111111111111", "positions_angstrom": [[2.905, 5.276, 9.994], [8.64, 5.703, 7.373], [2.534, 9.922, 8.947], [5.654, 4.928, 6.563], [6.681, 10.021, 8.672], [5.986, 0.935, 8.936], [0.539, 2.587, 10.602], [3.001, 6.373, 11.182], [1.657, 4.836, 9.056], [6.353, 4.644, 8.009], [8.553, 8.902, 7.254], [0.652, 10.031, 12.744], [1.719, 0.686, 8.354], [8.062, 0.813, 12.179], [7.402, 6.16, 11.568], [8.315, 1.115, 10.641], [4.677, 0.661, 9.814], [2.72, 0.854, 11.605], [2.967, 1.622, 5.784], [2.766, 3.223, 5.473], [8.082, 9.222, 8.752], [2.188, 3.916, 7.842], [7.942, 7.826, 9.548], [4.18, 0.345, 11.316], [8.873, 7.211, 5.225], [7.969, 4.474, 8.219], [9.904, 9.843, 5.213], [2.728, 4.519, 6.427], [9.493, 2.202, 10.612], [0.227, 0.651, 5.754], [0.451, 7.987, 6.595], [4.494, 1.259, 5.291], [7.36, 3.85, 12.28], [8.904, 10.241, 9.852], [8.32, 4.511, 9.768], [2.043, 8.402, 9.094], [1.256, 1.554, 9.612], [6.572, 8.554, 11.643], [8.563, 2.838, 5.831], [5.179, 1.166, 12.3], [8.208, 5.837, 5.802], [7.083, 1.752, 9.813], [2.876, 1.287, 7.379], [4.664, 4.578, 13.774], [8.455, 3.114, 7.445], [5.592, 3.574, 5.697], [9.755, 5.086, 11.987], [9.53, 8.482, 6.041], [0.432, 0.506, 7.37], [6.58, 5.996, 5.754], [1.726, 0.815, 5.092], [0.455, 8.579, 9.291], [4.114, 5.325, 6.688], [0.811, 6.047, 8.381], [7.326, 1.817, 5.416], [7.835, 7.685, 11.164], [4.188, 9.29, 11.882], [4.922, 0.902, 13.884], [5.168, 8.072, 12.261], [1.43, 6.865, 7.129], [9.768, 2.404, 15.306], [1.761, 5.754, 5.978], [8.333, 4.784, 11.356], [0.632, 4.033, 9.952], [8.563, 4.352, 5.146], [4.566, 6.71, 11.527], [5.712, 1.647, 7.53], [2.431, 7.752, 10.539], [5.797, 2.002, 5.959], [9.174, 8.053, 11.909], [2.737, 7.598, 7.759], [9.898, 2.016, 5.45], [7.869, 2.798, 20.89], [9.343, 9.797, 22.274], [1.237, 9.926, 17.056], [9.345, 2.797, 22.274], [1.506, 8.047, 21.171], [6.382, 9.445, 16.95], [0.139, 4.545, 22.642], [2.619, 6.297, 20.887], [1.24, 4.579, 19.009], [5.34, 6.299, 20.693], [8.198, 1.048, 22.703], [2.946, 4.547, 22.701], [7.867, 6.3, 20.891], [5.415, 7.38, 13.749], [5.15, 2.736, 18.594], [1.648, 1.046, 13.292], [0.138, 8.048, 22.645], [9.491, 3.342, 14.004], [5.339, 9.797, 20.694], [5.099, 9.76, 18.555], [6.525, 4.557, 19.022], [-0.026, 6.331, 18.578], [0.092, 2.796, 20.686], [5.387, 1.047, 22.65], [2.621, 2.797, 20.886], [8.198, 8.049, 22.703], [4.093, 2.796, 22.277], [6.453, 0.95, 18.871], [6.756, 1.048, 21.178], [2.945, 1.048, 22.7], [1.232, 8.117, 19.004], [1.423, 2.762, 17.239], [6.758, 4.548, 21.177], [4.045, 7.857, 18.32], [5.118, 6.18, 18.605], [-0.131, 9.834, 18.554], [0.09, 9.796, 20.688], [6.539, 2.98, 17.069], [0.09, 6.298, 20.688], [8.199, 4.55, 22.702], [7.86, 7.984, 17.6], [6.754, 8.049, 21.18], [1.508, 4.546, 21.171], [3.83, 9.924, 16.882], [2.403, 4.524, 17.15], [2.524, 1.024, 17.368], [9.24, 1.189, 18.448], [4.09, 9.797, 22.278], [9.244, 8.023, 19.012], [1.461, 6.322, 17.161], [3.941, 4.509, 18.669], [7.844, 4.697, 17.275], [1.507, 1.048, 21.171], [9.343, 6.298, 22.274], [9.201, 4.555, 18.794], [5.387, 4.547, 22.647], [1.041, 2.721, 12.164], [4.09, 6.296, 22.277], [5.342, 2.796, 20.693], [5.222, 3.7, 15.53], [8.467, 1.4, 15.283], [6.473, 8.084, 19.119], [2.945, 8.047, 22.699], [8.93, 9.613, 17.07], [0.138, 1.048, 22.642], [0.662, 1.658, 15.008], [3.176, 7.782, 15.335], [1.238, 1.02, 19.052], [-0.103, 2.865, 18.582], [2.618, 9.798, 20.887], [7.867, 9.798, 20.89], [5.386, 8.047, 22.652], [4.956, 8.686, 15.528], [5.53, 9.991, 14.282], [6.975, 4.692, 15.121], [5.878, 2.065, 14.504], [1.787, 4.683, 14.978], [3.93, 2.659, 16.808], [2.364, 8.21, 17.17], [3.222, 5.981, 14.435], [4.116, 5.319, 16.253], [6.342, 5.435, 13.364], [9.056, 6.392, 17.015], [6.508, 6.384, 17.155], [3.381, 1.061, 14.354], [7.755, 0.759, 17.139], [7.717, 2.222, 13.489], [3.92, 1.045, 18.841], [2.224, 5.902, 12.528], [-0.009, 9.186, 11.139], [9.464, 3.309, 16.652], [0.616, 4.472, 13.256]]}, "run_times": ["melt and quench of 2 cells with the learned potential PET-MAD, 64 runs (164 atoms): 3,988 to 5,623 s each on 4 vCPUs (AMD EPYC).", "r²SCAN relaxation, 127 runs (164 atoms): 100 to 1,087 s each on 16 vCPUs (AMD EPYC, Intel Xeon).", "HSE06 single point, 4 runs (164 atoms): 388 to 533 s each on 16 vCPUs (AMD EPYC)."]}